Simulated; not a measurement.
{"material": "amorphous As₁₃Se₅₆Te₃₁", "nominal_atomic_percent": {"As": 13.0, "Se": 56.0, "Te": 31.0}, "how_its_cells_were_made": "A learned potential (a NEP) cooled 6 melts of about 100 atoms (starting temperature 1200 K) at 0.7 K/ps, under 0.3 GPa, and another, PET-MAD, annealed them. VASP, in r²SCAN+rVV10 without spin, then relaxed each glass's atoms and volume at 0 K. The melts were cooled under a load, which was chosen to bring six trial glasses near their measured densities. So fast a quench leaves more disorder than a real glass has, and the composition may really crystallise or unmix.", "cell": "Number 5 of 6. One cell's values scatter about the glass's.", "atoms_in_the_cell": {"As": 12, "Se": 54, "Te": 30}, "structure": {"method": "A learned potential's quench, last relaxed in r²SCAN+rVV10 by our DFT code.", "cubic_cell_side_angstrom": 14.555, "positions_angstrom": {"As": [[4.59, 14.25, 8.65], [4.21, 11.03, 7.18], [4.71, 7.53, 6.67], [8.76, 11.45, 5.13], [8.29, 1.53, 12.65], [12.46, 2.32, 3.2], [5.35, 10.11, 0.17], [9.53, 13.21, 11.13], [8.62, 11.2, 8.74], [10.05, 7.74, 10.35], [14.43, 3.36, 10.13], [10.98, 1.22, 0.32]], "Se": [[14.44, 5.69, 12.66], [5.6, 13.0, 6.85], [7.7, 5.32, 2.06], [0.73, 10.08, 9.22], [0.15, 8.85, 7.32], [10.69, 12.42, 9.15], [0.03, 12.5, 4.37], [8.45, 14.09, 14.03], [13.53, 7.84, 12.44], [5.3, 0.47, 2.97], [4.62, 10.67, 9.54], [2.31, 12.03, 11.85], [13.79, 6.82, 8.23], [9.46, 6.56, 8.25], [4.8, 4.31, 6.78], [9.97, 1.05, 10.97], [11.45, 7.42, 0.96], [5.92, 9.6, 6.17], [0.86, 3.63, 3.04], [3.02, 7.1, 13.03], [2.28, 9.38, 4.56], [1.85, 2.45, 4.77], [9.59, 3.04, 14.03], [5.79, 11.49, 12.8], [9.34, 9.19, 4.8], [2.76, 13.74, 13.4], [11.93, 8.92, 9.64], [6.25, 3.67, 1.42], [1.53, 0.25, 1.57], [13.04, 2.41, 0.87], [9.03, 0.01, 7.24], [0.42, 2.29, 12.21], [7.82, 12.05, 2.92], [2.3, 7.06, 4.18], [7.37, 12.85, 10.13], [13.35, 8.2, 3.65], [2.0, 4.15, 9.3], [8.45, 9.58, 10.53], [6.28, 1.45, 8.88], [7.63, 14.36, 3.31], [13.61, 1.57, 8.67], [3.11, 10.65, 0.86], [4.22, 2.81, 13.04], [5.61, 2.66, 3.54], [6.04, 5.86, 5.5], [11.45, 4.91, 10.45], [11.01, 12.44, 4.73], [9.43, 4.04, 5.12], [11.52, 11.89, 13.56], [10.39, 1.2, 2.68], [2.86, 0.91, 7.51], [13.3, 8.68, 0.05], [8.34, 8.86, 1.94], [10.03, 7.06, 13.73]], "Te": [[0.79, 7.13, 2.09], [11.18, 0.74, 6.11], [11.12, 4.71, 3.27], [8.89, 4.37, 9.79], [12.64, 6.26, 5.08], [0.71, 4.94, 7.22], [2.43, 3.19, 0.87], [14.26, 13.87, 9.57], [7.22, 1.77, 6.55], [11.05, 3.38, 6.99], [3.27, 5.92, 0.76], [6.31, 7.51, 2.61], [12.62, 10.95, 6.15], [8.51, 9.18, 13.91], [1.55, 13.28, 7.51], [10.59, 9.22, 7.19], [5.86, 13.78, 13.89], [5.77, 4.62, 9.28], [12.99, 13.84, 12.65], [12.23, 4.29, 12.85], [2.05, 14.49, 3.91], [4.15, 10.46, 3.25], [7.49, 5.29, 11.94], [3.01, 8.7, 9.61], [5.44, 7.96, 13.07], [5.87, 7.37, 9.08], [2.83, 1.29, 11.73], [14.47, 11.47, 12.7], [14.1, 11.44, 2.15], [11.43, 12.08, 1.59]]}}, "density": {"method": "The volume that VASP's r²SCAN+rVV10 gave after the learned potential's quench.", "known_error": "It was about 4% under the measured density in 32 chalcogenide glasses and films.", "g_per_cm3": 4.84}, "thermal_conductivity": {"method": "Calculated by the harmonic theory of Allen and Feldman, in r²SCAN+rVV10 without spin, by our plane-wave PAW DFT code. That relaxed the cell's atoms again at its volume, to 0.003 eV/Å, and found its force constants by perturbation theory, at 300 eV and Γ. They were interpolated to 4×4×4 wavevectors, with the long-ranged forces of the Born charges. A mode's diffusivity sums its couplings to the others by the heat flux, and we gave that sum's delta function a Gaussian's standard deviation of 0.32 meV, which is four spacings of the lower half of the modes. The modes have Bose–Einstein statistics, and the structure is frozen at every temperature. Anharmonicity, the long free paths of sound waves, any electrons' heat and a film's interfaces are left out.", "known_error": "It usually reads low, and it failed its check on changes. For about 35 chalcogenide glasses and films at room temperature, it gave a median of about 0.75 of the measured value, and 0.6 to 1.15 for eight in ten. Most bulk selenides read about 0.7, as did Ge₂Sb₂Te₅, the best-measured film, while one laboratory's films and two Te-rich glasses mostly read high. It followed the changes among bulk Ge–Ga–Se glasses, but among like tellurides it did worse than assuming none. Other temperatures are unchecked, and many such glasses soften or crystallise below 600 K.", "at_300_k_w_per_m_k": 0.128, "along_x_y_and_z_at_300_k_w_per_m_k": [0.129, 0.141, 0.115], "by_temperature_w_per_m_k": {"100 K": 0.12, "150 K": 0.125, "200 K": 0.127, "250 K": 0.128, "300 K": 0.128, "400 K": 0.129, "500 K": 0.129, "600 K": 0.129}}, "dielectric_response": {"method": "Perturbation theory in r²SCAN+rVV10 by our DFT code, on one shifted k-point, with the ions' part from the harmonic modes at Γ. One soft mode can dominate that part in a cell.", "known_error": "These weren't checked against measurements, and defect levels in a quenched cell's gap can inflate them. In 99 chalcogenide cells the electronic constant was a median 6% above that of a method in VASP, and the static one 9%. In this cell, the program warned that the k-points may be too few for this response.", "electronic_dielectric_constant": 12.1, "static_dielectric_constant": 19.2, "mean_born_charges_e": {"As": 1.89, "Se": -0.85, "Te": 0.78}}, "run_times": ["r²SCAN+rVV10 relaxation, perturbation theory with a field and Allen–Feldman sums in our DFT code (96 atoms): 1,120 s on 16 vCPUs (AMD EPYC)."]}